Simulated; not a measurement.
{"formula": "Ca2CoO4", "space_group": "Immm", "property": "relaxed structure and formation energy", "method": {"name": "r²SCAN+U (U = 2.3 eV on Co)", "program": "dft", "known_error": "On oxides and halides with a U in our tests, it missed measured formation enthalpies by 0.03 eV per atom and volumes by 1% on average. Its competing phases and elements may have used any of our builds. Put on one zero, their energies agreed within 0.13 meV per atom in nine of ten, but about one magnetic run in fifty ended in another state."}, "notes": ["A learned potential took the relaxation's first steps, and DFT finished it. No distortion of lower symmetry was looked for, except any that an order of spins or orbitals brings, so the crystal may be unstable against one.", "The hull is built from a list of measured and predicted phases of these elements, in the same method. Most of those were relaxed by a learned potential and then loosely by DFT, which in a few left the potential's cell as it was.", "The energies of the metals with a U, and of O₂, F₂ and Cl₂, each have a shift that is fitted to measured formation enthalpies.", "The states at the Fermi level are averaged over about 0.1 eV.", "A label such as O1 counts that element's sites, in the structure's order.", "The formation energy is relative to fcc Ca, Co's fitted energy and O₂'s fitted energy.", "r²SCAN+U can choose the wrong magnetic order, or give one to a crystal that really has none.", "With a U, an order of the d orbitals can distort a crystal far more than it really does."], "caution": "Some of these results are doubtful; see the notes after them.", "values": {"formation_energy_eV_per_atom": -2.289, "energy_above_hull_meV_per_atom": 76, "band_gap_eV": 0.0, "states_at_fermi_level_per_eV_per_atom": 0.24, "unenhanced_sommerfeld_coefficient_mJ_per_K2_per_mol_of_atoms": 0.56, "density_g_per_cm3": 4.24, "volume_Å3_per_atom": 11.37, "magnetic_order": "antiferromagnetic", "kind_of_order_is_decided_in_this_method": false, "net_moment_μB_per_formula_unit": 0.0, "dimensions_of_bonding": 3, "is_polar": false, "nearest_neighbours_Å": {"Co–O": 1.84, "Ca–O": 2.28}, "neighbours": {"Ca": "9 O at 2.28 to 2.62 Å", "Co": "6 O (2 at 1.84, 2 at 1.86 and 2 at 1.89 Å) [CoO₆ octahedron]", "O1": "2 Co at 1.84 Å (180° apart) and 4 Ca at 2.49 Å", "O2": "2 Co at 1.86 Å (180° apart) and 4 Ca at 2.48 Å", "O3": "1 Co at 1.89 Å and 5 Ca (1 at 2.28 and 4 at 2.62 Å)"}, "shortest_distances_of_other_pairs_Å": {"Ca–Co": 3.1, "Ca–Ca": 3.33, "Co–Co": 3.67}, "lowest_mixture_of_other_formulas": [{"formula": "CaCo2O4", "space_group": "Pmmn", "share_of_atoms": 0.5, "formation_energy_eV_per_atom": -1.879, "structure_is_from": "the Materials Project"}, {"formula": "CaO", "space_group": "Fm-3m", "share_of_atoms": 0.286, "formation_energy_eV_per_atom": -3.293, "structure_is_from": "the Materials Project"}, {"formula": "CaO2", "space_group": "C2/c", "share_of_atoms": 0.214, "formation_energy_eV_per_atom": -2.259, "structure_is_from": "OQMD"}], "energy_above_that_mixture_meV_per_atom": 76}, "structure": {"cell": {"a": 3.671, "b": 3.715, "c": 11.67}, "sites": [["Ca", "4i", 0, 0, 0.3574], ["Co", "2a", 0, 0, 0], ["O", "2b", 0, 0.5, 0.5], ["O", "2d", 0.5, 0, 0.5], ["O", "4i", 0, 0, 0.1622]], "relaxed_in": "r²SCAN+U (U = 2.3 eV on Co)", "before_relaxation": {"source": "a calculated one from the Alexandria database", "space_group": "I4/mmm", "cell": {"a": 3.811, "c": 11.628}, "sites": [["Ca", "4e", 0, 0, 0.3607], ["Co", "2a", 0, 0, 0], ["O", "4c", 0, 0.5, 0], ["O", "4e", 0, 0, 0.1634]]}}, "notes_on_the_results": {"notes": ["The crystal's structure is within 0.1 Å of space group I4/mmm.", "The crystal's relaxation began in space group I4/mmm with 7 atoms in the primitive cell, and didn't keep that symmetry.", "Through its 9 O, Ca shares faces with 5 Ca and 4 Co, edges with 4 Ca, and corners with 8 Ca and 1 Co. Through its 6 O, Co shares faces with 8 Ca, and corners with 2 Ca and 4 Co (Co–O–Co 180°).", "Another structure of this formula, one built by analogy with a form of Ca₂MnO₄, in space group I4_1/acd, lies 26 meV per atom below the crystal. That structure has a formation energy of −2.315 eV per atom and 11.3 Å³ per atom, and is listed with 28 atoms in its primitive cell. On its own mesh of k-points, that structure's gap is 0.4 eV in r²SCAN+U (a full calculation may find another magnetic order, and a gap that differs by about 1 eV).", "The magnetic order is undecided, since the lowest states are too close to rank with confidence.", "Occupations of the d shells' natural orbitals, out of 1 for each spin, with U = 2.3 eV on Co: Co, majority 1.00 × 3, 0.61, 0.56 and minority 0.99, 0.96, 0.43, 0.31, 0.21.", "The electrons with a U may settle in several states, and this is the lowest that a search found in this cell. The orbitals with a U have less symmetry than the starting structure, and the atoms were free to follow.", "It has no gap, as the valence and conduction bands overlap, by at least 0.30 eV.", "The crystal comes out as a metal with its U, which suits insulators: a U favours moments, and an order of charges or orbitals that would open a gap can be missed."]}, "run_times": {"relaxation_and_ground_state": ["The learned potential PET-OMat, first guess at the structure, which DFT may not use (7 atoms): 10 s on 4 vCPUs (AMD EPYC).", "r²SCAN+U single point, 19 runs: from 9 s (7 atoms, 147 k-points, spin-polarised) to 18 s (14 atoms, 200 k-points, spin-polarised, light settings) on 4 vCPUs (AMD EPYC), summing to 3.8 min.", "r²SCAN+U single point, 6 runs (spin-polarised): from 16 s (14 atoms, 144 k-points, light settings) to 4.7 min (28 atoms, 576 k-points) on 16 vCPUs (AMD EPYC), summing to 7.0 min.", "r²SCAN+U search for the lowest filling of the orbitals, 2 runs (7 atoms, 32 k-points, spin-polarised, light settings): 69 to 89 s each on 4 vCPUs (AMD EPYC).", "r²SCAN+U search for the lowest filling of the orbitals (14 atoms, 16 k-points, spin-polarised, light settings): 42 s on 16 vCPUs (AMD EPYC).", "r²SCAN+U relaxation, 7 runs (spin-polarised): from 9 s (7 atoms, 512 k-points, 5 steps) to 3.5 min (14 atoms, 1,152 k-points, 5 steps) on 16 vCPUs (AMD EPYC), summing to 9.3 min.", "r²SCAN+U single point (14 atoms, 144 k-points, spin-polarised, light settings): 6.8 min on 4 vCPUs (AMD EPYC).", "r²SCAN+U single point, 6 runs (14 atoms, 36 k-points, spin-polarised, light settings): 10 to 39 s each on 16 vCPUs (AMD EPYC), summing to 1.8 min.", "r²SCAN+U relaxation, 2 runs (14 atoms, spin-polarised): 19 min (546 k-points, 6 steps) and 23 min (264 k-points, 14 steps) on 32 vCPUs (AMD EPYC).", "r²SCAN+U single point with band energies, 3 runs (14 atoms, 546 k-points, spin-polarised): from 36 s (bands at 37 k-points) to 58 s (bands at 754 k-points) on 16 vCPUs (AMD EPYC), summing to 2.2 min.", "Together these used 29 vCPU-hours."]}}